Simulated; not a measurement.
{"formula": "Na3Y3HfS8", "space_group": "R-3m", "property": "relaxed structure and formation energy", "method": {"name": "r²SCAN", "program": "dft", "known_error": "On compounds other than oxides and halides in our tests, it missed measured formation enthalpies by 0.06 eV per atom and volumes by 1.6% on average. Its competing phases and elements may have used any of our builds. Put on one zero, their energies agreed within 0.13 meV per atom in nine of ten, but about one magnetic run in fifty ended in another state."}, "notes": ["A learned potential took the relaxation's first steps, and DFT finished it. No distortion of lower symmetry was looked for, except any that an order of spins or orbitals brings, so the crystal may be unstable against one.", "The values with spin–orbit coupling rest on a further run, with no atom moved. All the others leave it out.", "The hull is built from a list of measured and predicted phases of these elements, in the same method. Most of those were relaxed by a learned potential and then loosely by DFT, which in a few left the potential's cell as it was.", "In our tests the cohesive energies of 22 transition metals missed by 0.4 eV per atom on average, and a compound carries its elements' errors in proportion.", "A label such as S1 counts that element's sites, in the structure's order.", "Our list of phases has no other structure of this formula, so none was compared.", "The gap in r²SCAN is typically 20 to 30% too narrow, by our tests."], "values": {"formation_energy_eV_per_atom": -2.078, "energy_above_hull_meV_per_atom": 0, "cohesive_energy_eV_per_atom": 5.12, "band_gap_eV": 2.35, "gap_is_direct": true, "least_direct_gap_eV": 2.35, "density_g_per_cm3": 3.61, "volume_Å3_per_atom": 23.61, "magnetic_order": "none", "formation_energy_with_spin_orbit_eV_per_atom": -2.078, "band_gap_with_spin_orbit_eV": 2.3, "least_direct_gap_with_spin_orbit_eV": 2.3, "dimensions_of_bonding": 3, "is_polar": false, "nearest_neighbours_Å": {"Hf–S": 2.58, "Y–S": 2.73, "Na–S": 2.89}, "neighbours": {"Na": "6 S (4 at 2.89 and 2 at 2.90 Å) [NaS₆ octahedron, angles 79 to 101°]", "Y": "6 S (2 at 2.73 and 4 at 2.74 Å) [YS₆ octahedron, angles 82 to 98°]", "Hf": "6 S at 2.58 Å [HfS₆ octahedron]", "S1": "3 Y at 2.73 Å and 3 Na at 2.90 Å", "S2": "1 Hf at 2.58 Å, 2 Y at 2.74 Å and 2 Na at 2.89 Å"}, "shortest_distances_of_other_pairs_Å": {"Na–Na": 3.92, "Y–Y": 3.92, "Y–Hf": 3.92}, "lowest_mixture_of_other_formulas": [{"formula": "NaYS2", "space_group": "R-3m", "share_of_atoms": 0.8, "formation_energy_eV_per_atom": -2.146, "structure_is_from": "the Materials Project"}, {"formula": "HfS2", "space_group": "P-3m1", "share_of_atoms": 0.2, "formation_energy_eV_per_atom": -1.804, "structure_is_from": "the Materials Project"}], "energy_above_that_mixture_meV_per_atom": -1}, "structure": {"cell": {"a": 7.833, "c": 19.996}, "sites": [["Na", "9d", 0.5, 0, 0.5], ["Y", "9e", 0.5, 0, 0], ["Hf", "3a", 0, 0, 0], ["S", "6c", 0, 0, 0.2572], ["S", "18h", 0.157, 0.843, 0.0725]], "relaxed_in": "r²SCAN", "before_relaxation": {"source": "a calculated one from the Alexandria database", "space_group": "R-3m", "cell": {"a": 7.848, "c": 20.265}, "sites": [["Na", "9d", 0.5, 0, 0.5], ["Y", "9e", 0.5, 0, 0], ["Hf", "3a", 0, 0, 0], ["S", "6c", 0, 0, 0.2576], ["S", "18h", 0.1568, 0.8432, 0.0719]]}}, "notes_on_the_results": {"notes": ["Through its 6 S, Na shares edges with 4 Na, 4 Y and 2 Hf, and corners with 6 Y. Through its 6 S, Y shares edges with 4 Na, 4 Y and 2 Hf, and corners with 6 Na. Through its 6 S, Hf shares edges with 6 Na and 6 Y.", "The formation energy is relative to bcc Na, hcp Y (ferromagnetic in r²SCAN, unlike the real metal; the moments lower that metal by about 40 meV per Y atom), hcp Hf and orthorhombic S₈.", "The relaxed crystal is itself among the listed phases, one from Alexandria.", "No moments survive from a start with parallel spins.", "The band gap is direct, at Γ."]}, "run_times": {"relaxation_and_ground_state": ["The learned potential PET-MAD, first guess at the structure, which DFT may not use (15 atoms): 11 s on 4 vCPUs (Intel Xeon).", "r²SCAN single point, 3 runs (15 atoms): from 7 s (16 k-points) to 12 s (3×3×3 k-mesh, spin-polarised) on 4 vCPUs, summing to 28 s.", "r²SCAN relaxation (15 atoms, 3×3×3 k-mesh, 4 steps): 10 s on 4 vCPUs (AMD EPYC).", "r²SCAN single point with band energies, 2 runs (15 atoms, 3×3×3 k-mesh): 7 s (bands at 3 k-points) and 22 s (bands at 39 k-points) on 4 vCPUs.", "r²SCAN+SOC single point with band energies (15 atoms, 16 k-points, bands at 7 k-points): 8 s on 16 vCPUs (AMD EPYC).", "Together these used 7.3 vCPU-minutes."]}}